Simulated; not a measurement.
{"formula": "YbYAgS3", "space_group": "C2/m", "property": "optical response and colour of a metal", "method": {"name": "r²SCAN", "program": "dft", "known_error": "In our tests on 21 metals, its reflectance near 633 nm missed the measured one by 4 percentage points in the median, but by 19 to 28 in copper, TiN and AuAl₂, and in an earlier test by 38 in VN."}, "notes": ["The spectrum is that of independent particles, without local fields or spin–orbit coupling. The free electrons' damping isn't calculated, but taken as 0.1 eV. The transitions between bands are smeared by 0.1 eV, and their lifetimes, which would smooth peaks and dips, are left out.", "A reflectance is a flat surface's at normal incidence, and the colour is that of its mirror reflection in daylight. They and ε are means over polarisations. The film is free-standing and has that mean ε, and the sunlight is AM1.5G. The sphere is far smaller than the wavelength, and a value for a range is a mean over photon energy.", "Correlation, which makes the electrons of a narrow f band heavier, is left out, so the real plasma energies are probably lower. r²SCAN misplaces the f levels of Yb, so the transitions from or to them are unreliable.", "The lowest plasmon is taken as the first energy at which ε₁ rises through zero with an ε₂ under 2, or under 5 if that zero is sharp. The strongest peak of energy loss can lie far higher. Over 8 eV ε₁ often grazes zero, so the plasmon can be many eV wide, and another zero could have counted. Its energy hasn't been tested against measurement.", "The remaining notes are on the crystal's structure and ground state.", "r²SCAN binds trivalent Yb too weakly, by about 0.6 eV for each Yb atom beyond its usual error, and divalent YbCl₂ by 0.4, in our tests against measurement."], "caution": "The crystal's structure or ground state is in some doubt; see the notes after the results.", "values": {"unscreened_plasma_energy_of_free_electrons_eV": 0.7, "least_unscreened_plasma_energy_over_polarisations_eV": 0.47, "polarisation_of_plasmon_and_onset": "in the direction in which the crystal conducts best", "lowest_plasmon_eV": 17.24, "interband_onset_eV": null, "reflectance_percent": {"450 nm": 25, "550 nm": 22, "633 nm": 21, "650 nm": 20}, "permittivity_at_633_nm": {"ε1": 6.8, "ε2": 1.4}, "interband_ε2": {"0.5 eV": 8.3, "0.75 eV": 4.6, "1 eV": 4.0, "1.25 eV": 3.1, "1.5 eV": 2.1, "2 eV": 1.4, "3 eV": 2.7, "5 eV": 6.4}, "colour_CIELAB": {"L*": 54, "a*": 0, "b*": -6, "C*": 6}, "sunlight_absorbed_by_an_opaque_piece_percent": 78, "daylight_through_a_10_nm_film_percent": 78, "width_of_hyperbolic_range_eV": 0.0, "absorption_of_a_small_sphere_in_water_um2_per_um3": {"400 to 700 nm": 3.3, "700 to 1350 nm": 4.0}, "mean_interband_ε2_from_800_to_2500_nm": 4.0}, "structure": {"cell": {"a": 17.115, "b": 3.837, "c": 8.12, "beta": 103.88}, "sites": [["Ag", "4i", 0.0262, 0, 0.7152], ["Yb", "4i", 0.3672, 0, 0.928], ["Y", "4i", 0.3344, 0, 0.4082], ["S", "2a", 0, 0, 0], ["S", "2d", 0, 0.5, 0.5], ["S", "4i", 0.1705, 0, 0.3485], ["S", "4i", 0.1834, 0, 0.8406]], "relaxed_in": "r²SCAN", "starting_structure": "a calculated one from the Open Quantum Materials Database"}, "ground_state": {"method": "r²SCAN", "program": "dft", "energy_above_hull_meV_per_atom": 75, "magnetic_order": "none"}, "notes_on_the_results": {"notes": ["The free electrons' plasma energy is 0.70 eV (0.8 along c, 0.8 along b and 0.5 perpendicular to the bc plane). The plasmon is given for light polarised in the direction in which the crystal conducts best. That polarisation's ε₁ first rises through zero at 0.13 eV, but with an ε₂ of 29 that is too damped to count as a plasmon. The lowest zero that is sharp, or has little loss, is the plasmon at 17.24 eV.", "Up to 8 eV, the mean ε₂ of the transitions between bands has local peaks of 6.7 at 3.7 eV and 8.1 at 6.8 eV. For light polarised in the direction in which the crystal conducts best, the ε₂ of the transitions between bands is already over 1 at 0.3 eV, the lowest energy that is looked at, so no onset is given. A clear window, in which it stays under 1 just above the plasmon, is looked for only where the plasmon lies under 5 eV.", "Between 0.5 and 5 eV, a small sphere of it in water absorbs with its most prominent peak at 1.24 eV, where its cross-section for each volume is 4.7 μm² per μm³ and ε is 5.0 + 3.8i for the polarisation that absorbs most. By 5 eV that cross-section has risen further, to 29. The sphere's plasmon needs ε₁ near −3.5 and a small ε₂.", "From 7.26 eV to 7.63 eV, ε₁ is negative for one polarisation and positive for another. But to count as hyperbolic it has to be larger in size than ε₂ in both, and no such range is 0.05 eV wide. Within that stretch it comes nearest at 7.40 eV, where ε is −0.38 + 7.6i along b and 0.49 + 7.8i perpendicular to the ab plane.", "The remaining notes are on the crystal's structure and ground state.", "r²SCAN puts ytterbium's filled 4f states too high, which often closes a gap. In that functional the crystal's electrons nearly fill whole bands, so the real one may well be a semiconductor.", "Spin–orbit coupling takes the ground state's density of states at the Fermi level from 0.41 to 0.00 per eV per atom."]}, "run_times": {"this_property": ["r²SCAN single point with independent-particle optics (12 atoms, 270 k-points, 167 bands, k·p interpolation between the k-points): 2.3 min on 16 vCPUs (Intel Xeon)."]}}